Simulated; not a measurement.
{"formula": "BiMg2O2(PO4)", "space_group": "Pnma", "property": "point defect", "of": {"defect": "Mg vacancy", "site": ["Mg", "4c", 0.4058, 0.25, 0.7984]}, "method": {"name": "HSE06 supercell at one k-point, with the atoms held where r²SCAN left them after a search in PBEsol, and corrected for its size", "program": "VASP 6.6.1, with our DFT code for the band gap and the permittivities, and pydefect 0.10.1 for the correction", "known_error": "This sort of defect wasn't checked systematically, but donors' levels deeper than 0.1 eV were 0.3 eV from measured ones on average, and anion vacancies' 0.5 eV; it binds localised holes less deeply than our study in r²SCAN, by up to 2 eV in the widest gaps."}, "notes": ["Each charge's spin was chosen at a k-point that splits degenerate levels, and in PBEsol unless another came close there, so a higher one may be the true one. Only the nearest neighbours are listed, so longer bonds may be left out.", "The remaining notes are on the crystal's structure and ground state.", "With spin–orbit coupling a gap in r²SCAN is usually too narrow, so it needn't be nearer the real one than the gap without."], "caution": "Some of these results are doubtful; see the notes after them.", "structure": {"cell": {"a": 11.901, "b": 5.286, "c": 7.808}, "sites": [["Bi", "4c", 0.0971, 0.25, 0.0088], ["Mg", "4c", 0.4011, 0.25, 0.1906], ["Mg", "4c", 0.4058, 0.25, 0.7984], ["P", "4c", 0.1983, 0.25, 0.4823], ["O", "4c", 0.2551, 0.25, 0.3068], ["O", "4c", 0.284, 0.25, 0.6274], ["O", "8d", 0.0045, 0.5019, 0.8281], ["O", "8d", 0.1245, 0.0077, 0.4946]], "relaxed_in": "r²SCAN", "starting_structure": "a calculated one from the Materials Project"}, "values": {"host_band_gap_eV": 5.08, "stable_charges": [2, 1, -2], "further_charges_may_be_stable": true, "transition_levels": [{"charges": "+2/+1", "above_valence_band_eV": 0.96, "below_conduction_band_eV": 4.13}, {"charges": "+1/-2", "above_valence_band_eV": 1.34, "below_conduction_band_eV": 3.74}]}, "ground_state": {"method": "r²SCAN", "program": "our DFT code", "energy_above_hull_meV_per_atom": 0, "magnetic_order": "none"}, "notes_on_the_results": {"notes": ["Charges from +2 to −2 were calculated, in a supercell of 80 atoms whose images lie 9.4 Å apart. There, at one mean-value k-point, away from Γ, VASP relaxed 33 defect structures with PBEsol, and then, with r²SCAN, the best at each charge that the defect held. A relaxation stops, often at its first step in the second functional, once it is predicted to gain under 4 meV more in the first or 8 meV in the second, and that gain is counted. One that runs out of steps may have up to 50 meV left. The size correction (after Kumagai and Oba) uses a static permittivity of 7.6 to 16.2 by axis. Of two sites it is on the one that is lowest at a charge of −2, by 0.29 eV in PBEsol. Its other charges were started only there, and on another site its levels may differ.", "VASP then ran HSE06 on six of the defect's structures and on the perfect cell, with the atoms held. Those are the states that were stable in r²SCAN or might become so, and the hybrid hasn't tested any other charge. The valence-band top is the perfect cell's highest level, moved by r²SCAN's step from its k-point to the true top, and the gap of 5.1 eV is HSE06's by our DFT code. These values leave out spin–orbit coupling, which narrows the ground state's gap by 0.45 eV.", "As the Fermi level rises through the gap, the defect's charge goes from +2 to +1, then −2. (+2/+1) lies 0.96 eV above the valence-band top and 4.13 eV below the conduction-band bottom. (+1/−2) lies 1.34 eV above the valence-band top and 3.74 eV below the conduction-band bottom. It takes more than one electron at once, but there the charge 0 lies 0.08 eV higher and −1 lies 0.06 eV higher, so near that a negative U isn't shown.", "Counting from the valence-band top, the study from r²SCAN's energies, in the same gap, has (+2/−1) unsettled at 0.86 eV; (−1/−2) at 1.87 eV. That study's energy at a charge of −1 isn't plain r²SCAN's, whose self-interaction tends to spread a carrier. The trapped hole's energy is taken from its orbital, as calculated in the same structure without that carrier.", "At a charge of −2, its 5 nearest O (at first 1.97 to 2.08 Å away) move about 0.25 Å outwards. At a charge of +1, with one unpaired electron and 93% of the atoms' spin on two O, one O atom nearby moves 1.4 Å, and then has 1 O at 1.33 Å, while one other O atom moves 0.8 Å. At a charge of +2, with two unpaired electrons and 92% of the atoms' spin on two O, its 5 nearest O (at first 1.97 to 2.08 Å away) move by up to 0.2 Å outwards and 0.8 Å inwards, and two O have formed a bond of 1.23 Å.", "At a charge of +2, HSE06 leaves a force of 1.9 eV/Å, net of any in the perfect cell, on an atom, so that state might gain up to some tenths of an eV by relaxing. With self-interaction taken out, the study in r²SCAN traps a hole 1.87 eV from the valence-band top, at a charge of −1. Methods can differ by half an eV or more on such a carrier, even on one structure.", "At a charge of 0 at least one starting structure didn't settle, or rearranged the whole cell, and is left out. At a charge of 0 or above, the vacancy's holes can bond the anions around it in many ways. So further starting structures brought those anions together, or moved one towards the empty site. The most promising new structures, if any, were also relaxed in r²SCAN, and count where it finds them clearly lower. A still lower one isn't ruled out.", "In the study in r²SCAN, the last hole at a charge of +2 is bound hardly more deeply, if at all, than one that traps itself in the perfect crystal, which gains 0.78 eV with its self-interaction avoided. So it may belong or pass to the host, and that charge may not be stable. In such a compound of Bi, HSE06's gap may be too wide as well as too narrow, and the levels' depths err with it.", "The remaining notes are on the crystal's structure and ground state.", "The ground state's band edges weren't searched for again with spin–orbit coupling, so its gap with that may be too wide.", "Without spin–orbit coupling, a wide gap in r²SCAN of an oxide of Bi is typically within about 10% of the measured edge of absorption."]}, "run_times": {"this_property": ["Our DFT code, r²SCAN single point (40 atoms, 24 k-points): 18 s on 4 vCPUs (AMD EPYC).", "Our DFT code, HSE06 single point with band energies (40 atoms, 18 k-points, bands at 3 k-points): 3.0 min on 16 vCPUs (AMD EPYC).", "Our DFT code, r²SCAN single point with band energies (40 atoms, 54 k-points, bands at 4 k-points): 22 s on 16 vCPUs (Intel Xeon).", "Our DFT code, r²SCAN DFPT Γ-point phonons, permittivity and Born charges with their ground state (40 atoms, 24 k-points, further k-points of its own for the field's response): 3.3 min on 16 vCPUs (AMD EPYC).", "pydefect, finite-size charge corrections, 43 runs: 2 to 9 s each on 4 vCPUs, summing to 2.0 min.", "Its runs, timed or not, include those on the perfect crystal, and the semilocal search for the defect's structures."]}}